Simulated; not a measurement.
{"formula": "Ba2Ga3Ge5", "space_group": "P-4m2", "property": "plasma frequency and Fermi velocity", "method": {"name": "r²SCAN", "program": "The DFT code and BoltzTraP2 26.3.1", "known_error": "In our tests on 28 metals, its plasma frequencies missed the measured ones by 13% in the median and were mostly too high, most of all in the magnets Fe and FeSn, at 1.7 and 2.6 times the measured."}, "notes": ["BoltzTraP2 interpolated the bands from 594 irreducible k-points. The sums over the Fermi surface are at 300 K, without spin–orbit coupling. The plasma frequency is Drude's, unscreened. All electrons are taken to have one mean free path λ, which isn't calculated. Correlations that make electrons heavier are left out."], "structure": {"cell": {"a": 4.848, "c": 9.867}, "sites": [["Ba", "2g", 0, 0.5, 0.2479], ["Ga", "1a", 0, 0, 0], ["Ga", "2g", 0, 0.5, 0.8778], ["Ge", "1b", 0.5, 0.5, 0], ["Ge", "1c", 0.5, 0.5, 0.5], ["Ge", "1d", 0, 0, 0.5], ["Ge", "2g", 0, 0.5, 0.6122]], "relaxed_in": "r²SCAN", "starting_structure": "a calculated one from the Alexandria database"}, "values": {"plasma_frequency_eV": 5.52, "rms_fermi_velocity_1e5_m_per_s": 10.0, "resistivity_times_mean_free_path_1e-16_ohm_m2": 17.3, "lowest_plasma_frequency_eV": 1.13, "highest_plasma_frequency_eV": 6.71, "resistivity_times_mean_free_path_along_best_axis_1e-16_ohm_m2": 11.8, "resistivity_times_mean_free_path_along_worst_axis_1e-16_ohm_m2": 252}, "ground_state": {"method": "r²SCAN", "program": "dft", "energy_above_hull_meV_per_atom": 114, "magnetic_order": "none"}, "notes_on_the_results": {"notes": ["The plasma frequency is 6.71 eV in the ab plane and 1.13 along c, with a root mean square of 5.52. On their own k-mesh, these sums have 0.27 states per eV and atom at the Fermi level.", "The resistivity times λ is 11.8 × 10⁻¹⁶ Ω m² in the ab plane and 252 along c, with a harmonic mean of 17.3."]}, "run_times": {"this_property": ["r²SCAN single point with band energies (10 atoms, 192 k-points, bands at 40 k-points): 32 s on 4 vCPUs (AMD EPYC).", "r²SCAN single point with band energies, 6 runs (10 atoms, 192 k-points): from 13 s (bands at 105 k-points) to 37 s (bands at 320 k-points) on 16 vCPUs, summing to 2.7 min.", "BoltzTraP2, band interpolation and Boltzmann transport, 4 runs (10 atoms, 6 bands): from 6 s (40 irreducible k-points) to 9 s (228 irreducible k-points) on 4 vCPUs (AMD EPYC), summing to 30 s.", "Together these used 47 vCPU-minutes."]}}